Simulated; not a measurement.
{"formula": "Au4In2BiSb", "space_group": "I4/mmm", "property": "relaxed structure and formation energy", "method": {"name": "r²SCAN", "program": "dft", "known_error": "On compounds other than oxides and halides in our tests, it missed measured formation enthalpies by 0.06 eV per atom and volumes by 1.6% on average. Its competing phases and elements may have used any of our builds. Put on one zero, their energies agreed within 0.13 meV per atom in nine of ten, but about one magnetic run in fifty ended in another state."}, "notes": ["The values with spin–orbit coupling rest on a further run, with no atom moved. All the others leave it out. In our tests on four compounds of Pb, formation energies lay 0.12 eV per atom below measured enthalpies on average without the coupling, and 0.03 below with it.", "The hull is built from a list of measured and predicted phases of these elements, in the same method. Most of those were relaxed by a learned potential and then loosely by DFT, which in a few left the potential's cell as it was.", "In our tests the cohesive energies of 22 transition metals missed by 0.4 eV per atom on average, and a compound carries its elements' errors in proportion.", "Without spin–orbit coupling, which lowers free atoms of Tl, Pb, Bi and Po, the cohesive energy is too high.", "The states at the Fermi level are averaged over about 0.1 eV.", "A label such as Au1 counts that element's sites, in the structure's order.", "Our list of phases has no other structure of this formula, so none was compared."], "structure": {"cell": {"a": 5.74, "c": 11.528}, "sites": [["Au", "4c", 0, 0.5, 0], ["Au", "4e", 0, 0, 0.2552], ["In", "4d", 0, 0.5, 0.25], ["Bi", "2a", 0, 0, 0], ["Sb", "2b", 0, 0, 0.5]], "relaxed_in": "r²SCAN", "before_relaxation": {"source": "a calculated one from the Alexandria database", "space_group": "Fmmm", "cell": {"a": 7.522, "b": 8.98, "c": 11.531}, "sites": [["Au", "8e", 0.25, 0.25, 0], ["Au", "8i", 0, 0, 0.2556], ["In", "8f", 0.25, 0.25, 0.25], ["Bi", "4a", 0, 0, 0], ["Sb", "4b", 0, 0, 0.5]]}}, "values": {"formation_energy_eV_per_atom": -0.102, "energy_above_hull_meV_per_atom": 59, "cohesive_energy_eV_per_atom": 3.02, "band_gap_eV": 0.0, "states_at_fermi_level_per_eV_per_atom": 0.41, "unenhanced_sommerfeld_coefficient_mJ_per_K2_per_mol_of_atoms": 0.96, "density_g_per_cm3": 11.79, "volume_Å3_per_atom": 23.74, "magnetic_order": "none", "formation_energy_with_spin_orbit_eV_per_atom": -0.082, "band_gap_with_spin_orbit_eV": 0.0, "states_at_fermi_level_with_spin_orbit_per_eV_per_atom": 0.41, "dimensions_of_bonding": 3, "is_polar": false, "nearest_neighbours_Å": {"Au–Sb": 2.82, "Au–Bi": 2.87, "Au–In": 2.87}, "neighbours": {"Au1": "2 Bi at 2.87 Å, 2 Sb at 2.87 Å and 2 In at 2.88 Å", "Au2": "1 Sb at 2.82 Å, 4 In at 2.87 Å and 1 Bi at 2.94 Å", "In": "6 Au (4 at 2.87 and 2 at 2.88 Å) [octahedron]", "Bi": "6 Au (4 at 2.87 and 2 at 2.94 Å) [octahedron]", "Sb": "6 Au (2 at 2.82 and 4 at 2.87 Å) [octahedron]"}, "lowest_mixture_of_other_formulas": [{"formula": "Au2InBi", "space_group": "Pmmn", "share_of_atoms": 0.5, "formation_energy_eV_per_atom": -0.155, "structure_is_by_analogy": true}, {"formula": "Au2InSb", "space_group": "P-6m2", "share_of_atoms": 0.5, "formation_energy_eV_per_atom": -0.167, "structure_is_by_analogy": true}], "energy_above_that_mixture_meV_per_atom": 59}, "notes_on_the_results": {"notes": ["DFT reaches this structure both by itself and after a learned potential has taken the relaxation's first steps. No distortion of lower symmetry was looked for, except any that an order of spins or orbitals brings, so the crystal may be unstable against one.", "The crystal's relaxation began in space group Fmmm with 8 atoms in the primitive cell, and ended within 0.03 Å of the higher symmetry of space group I4/mmm.", "The formation energy is relative to fcc Au, tetragonal In, rhombohedral Bi and rhombohedral Sb.", "No lower state came from starting with parallel spins."]}, "run_times": {"relaxation_and_ground_state": ["The learned potential PET-MAD, first guess at the structure, which DFT may not use (8 atoms): 19 s on 4 vCPUs (Intel Xeon).", "r²SCAN single point, 6 runs (8 atoms): from 5 s (200 k-points, light settings) to 9 s (4×4×4 k-mesh, spin-polarised) on 4 vCPUs (AMD EPYC), summing to 43 s.", "r²SCAN relaxation, 4 runs (8 atoms): from 9 s (432 k-points, 4 steps) to 21 s (200 k-points, 5 steps) on 16 vCPUs (Intel Xeon), summing to 61 s.", "r²SCAN relaxation (8 atoms, 72 k-points, 4 steps): 7 s on 4 vCPUs (AMD EPYC).", "r²SCAN single point with band energies (8 atoms, 245 k-points, bands at 105 k-points): 15 s on 4 vCPUs (AMD EPYC).", "r²SCAN single point with density of states (8 atoms, 5×5×5 k-mesh, 10×10×10 k-mesh for the density of states): 9 s on 4 vCPUs (AMD EPYC).", "r²SCAN+SOC single point with density of states (8 atoms, 5×5×5 k-mesh, 10×10×10 k-mesh for the density of states): 12 s on 16 vCPUs (AMD EPYC).", "Together these used 26 vCPU-minutes."]}}